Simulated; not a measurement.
{"formula": "Ba2PtSi", "space_group": "R3m", "property": "plasma frequency and Fermi velocity", "method": {"name": "r²SCAN+rVV10", "program": "The DFT code and BoltzTraP2 26.3.1", "known_error": "In our tests on 28 metals, its plasma frequencies missed the measured ones by 13% in the median and were mostly too high, most of all in the magnets Fe and FeSn, at 1.7 and 2.6 times the measured."}, "notes": ["BoltzTraP2 interpolated the bands from 424 irreducible k-points. The sums over the Fermi surface are at 300 K, without spin–orbit coupling. The plasma frequency is Drude's, unscreened. All electrons are taken to have one mean free path λ, which isn't calculated. Correlations that make electrons heavier are left out."], "values": {"plasma_frequency_eV": 2.77, "rms_fermi_velocity_1e5_m_per_s": 3.68, "resistivity_times_mean_free_path_1e-16_ohm_m2": 29.7, "lowest_plasma_frequency_eV": 1.68, "highest_plasma_frequency_eV": 3.18, "resistivity_times_mean_free_path_along_best_axis_1e-16_ohm_m2": 23.5, "resistivity_times_mean_free_path_along_worst_axis_1e-16_ohm_m2": 63.5}, "structure": {"cell": {"a": 4.336, "c": 26.757}, "sites": [["Ba", "3a", 0, 0, 0], ["Ba", "3a", 0, 0, 0.1624], ["Pt", "3a", 0, 0, 0.4145], ["Si", "3a", 0, 0, 0.7479]], "relaxed_in": "r²SCAN+rVV10", "starting_structure": "a calculated one from the Alexandria database"}, "ground_state": {"method": "r²SCAN+rVV10", "program": "dft", "energy_above_hull_meV_per_atom": 90, "magnetic_order": "none"}, "notes_on_the_results": {"notes": ["The plasma frequency is 3.18 eV in the ab plane and 1.68 along c, with a root mean square of 2.77. On their own k-mesh, these sums have 0.79 states per eV and atom at the Fermi level.", "The resistivity times λ is 23.5 × 10⁻¹⁶ Ω m² in the ab plane and 63.5 along c, with a harmonic mean of 29.7.", "The remaining notes are on the crystal's structure and ground state.", "The crystal's relaxation began in space group Cm with 4 atoms in the primitive cell, and ended within 0.03 Å of the higher symmetry of space group R3m."]}, "run_times": {"this_property": ["r²SCAN+rVV10 single point with band energies (4 atoms, 288 k-points, bands at 148 k-points): 16 s on 4 vCPUs (AMD EPYC).", "r²SCAN+rVV10 single point with band energies, 2 runs (4 atoms, 288 k-points): 9 s (bands at 424 k-points) and 18 s (bands at 320 k-points) on 16 vCPUs.", "BoltzTraP2, band interpolation and Boltzmann transport, 2 runs (4 atoms, 3 bands): 4 s (148 irreducible k-points) and 4 s (424 irreducible k-points) on 4 vCPUs (AMD EPYC).", "Together these used 8.8 vCPU-minutes."]}}